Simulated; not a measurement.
{"formula": "Be4Si2O7(OH)2", "space_group": "Cmc2_1", "property": "the elastic constants, and the bulk, shear and Young's moduli", "method": {"name": "small strains, starting from the crystal as relaxed in r²SCAN+D3", "program": "our DFT code", "run_in": "r²SCAN+D3", "as_run": ["Our DFT code strained the relaxed crystal, in r²SCAN+D3."], "by_quantity": ["bulk modulus: r²SCAN+D3, Hill's mean"], "in_general": "The cell is strained slightly along each independent direction, its atoms are relaxed, and the elastic constants are read from the stresses, in the ground state's own method and magnetic order. The moduli are Hill's means for a dense polycrystal at 0 K. They say how a perfect crystal gives at first, and nothing of when it yields or breaks. Our DFT code, VASP or ABINIT gives the forces and stresses, and our own scripts fit the constants to them. Outside our DFT code they also relax the atoms, and they correct VASP's stress for its cutoff."}, "notes": ["Our DFT code strained the relaxed crystal, in r²SCAN+D3."], "values": {"bulk_modulus_in_GPa": 75, "shear_modulus_in_GPa": 81, "Young's_modulus_in_GPa": 178}, "structure": {"cell": {"a": 8.657, "b": 15.095, "c": 4.544}, "sites": [["Be", "8b", 0.1712, 0.0536, 0], ["Be", "8b", 0.1729, 0.2791, 0.4953], ["H", "4a", 0, 0.1362, 0.7882], ["H", "4a", 0, 0.1977, 0.2755], ["Si", "8b", 0.1744, 0.3865, 0.9967], ["O", "4a", 0, 0.092, 0.9425], ["O", "4a", 0, 0.2412, 0.4325], ["O", "4a", 0, 0.4186, 0.9308], ["O", "8b", 0.204, 0.29, 0.8464], ["O", "8b", 0.2055, 0.0432, 0.3512], ["O", "8b", 0.2071, 0.3762, 0.347]], "relaxed_in": "r²SCAN+D3", "starting_structure": "a measured one from the Crystallography Open Database"}, "notes_on_the_results": {"notes": ["Elastic constants in GPa (atoms relaxed under strains of about 1%, x along a and y in the plane of a and b): C₁₁ = 222, C₁₂ = 4.8, C₁₃ = 23.5, C₂₂ = 148, C₂₃ = 12.6, C₃₃ = 243, C₄₄ = 98.2, C₅₅ = 60.5, C₆₆ = 65.3.", "A polycrystal, by Hill's mean: bulk modulus 74.9 GPa, shear modulus 80.5 GPa, Young's modulus 178 GPa, Poisson's ratio 0.10."]}, "run_times": {"this_calculation": ["Our DFT code, r²SCAN+D3 relaxation in a fixed cell for the elastic constants, 7 runs (34 atoms, 64 k-points): from 10 s (4 steps) to 21 s (6 steps) on 16 vCPUs, summing to 1.9 min."]}}